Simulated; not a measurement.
{"formula": "Mn3Sb4(N2H4)2(OH)2S8", "space_group": "P-1", "property": "refractive index and optical absorption", "method": {"name": "r²SCAN+rVV10 by independent particles, moved to HSE06's gap, without excitons, local fields, phonons or spin–orbit coupling", "program": "dft", "known_error": "We have no test on magnets, and in our tests on 54 other crystals with direct gaps over 1.2 eV, it missed the refractive index measured below the gap by 3% on average."}, "notes": ["In a magnet one shift for all transitions is crude, and those within an ion's own shell, which colour many such crystals, are missing. Local fields would lower the index and the absorption most for light polarised perpendicular to its layers. In our tests on four layered semiconductors, that index less the one within the layers was 0.2 to 0.6 too high, so a large birefringence may be half the real one, and a small one many times too small or of the wrong sign. If p, d or f levels of Sb form a band edge, spin–orbit coupling mixes them, which can brighten a weak or forbidden transition, though not one that parity forbids, and can shrink the spread between polarisations.", "The onsets share the error of HSE06's gap. In our tests on eight chalcogenides of divalent manganese, HSE06 missed the measured gap by 0.3 eV on average, and was about 1 eV too narrow in the one oxide.", "The remaining notes are on the crystal's structure and ground state.", "Without a U, the gap in r²SCAN+rVV10 of a compound with moments on an open d shell can be several times too narrow.", "r²SCAN+rVV10 can choose the wrong magnetic order, or give one to a crystal that really has none."], "values": {"refractive_index_at_long_wavelengths": 2.49, "electronic_permittivity": 6.19, "refractive_index_at_589_nm": 2.69, "refractive_index_at_589_nm_by_polarisation": {"at 20° from a": 2.47, "nearly perpendicular to the ac plane": 2.79, "at 20° from c": 2.81}, "birefringence_at_long_wavelengths": 0.249, "birefringence_at_589_nm": 0.337, "abbe_number": null, "onset_of_direct_absorption_at_1_per_μm_eV": 2.52, "onset_above_band_gap_eV": 0.41, "onset_of_direct_absorption_at_10_per_μm_eV": 3.24, "direct_absorption_at_589_nm_per_μm": 0, "efficiency_of_an_ideal_solar_cell_0.5_μm_thick_by_direct_absorption_percent": 12.7}, "structure": {"cell": {"a": 6.058, "b": 6.287, "c": 12.287, "alpha": 80.98, "beta": 90.21, "gamma": 82.8}, "sites": [["Mn", "1a", 0, 0, 0], ["Mn", "2i", 0.0584, 0.4711, 0.1297], ["Sb", "2i", 0.1604, 0.2267, 0.4603], ["Sb", "2i", 0.3616, 0.7349, 0.3012], ["O", "2i", 0.1343, 0.2992, 0.9957], ["N", "2i", 0.1995, 0.9309, 0.8525], ["N", "2i", 0.2423, 0.7044, 0.8408], ["H", "2i", 0.1139, 0.0085, 0.7827], ["H", "2i", 0.3142, 0.6947, 0.7661], ["H", "2i", 0.2916, 0.2787, 0.9777], ["H", "2i", 0.3476, 0.9939, 0.8523], ["H", "2i", 0.3606, 0.6325, 0.899], ["S", "2i", 0.0094, 0.3798, 0.6865], ["S", "2i", 0.2325, 0.8236, 0.5526], ["S", "2i", 0.2702, 0.1354, 0.2717], ["S", "2i", 0.3565, 0.7327, 0.1016]], "relaxed_in": "r²SCAN+rVV10", "starting_structure": "a calculated one from the Materials Cloud three-dimensional crystals database, as copied in the data set Massive Atomic Diversity"}, "ground_state": {"method": "r²SCAN+rVV10", "program": "dft", "energy_above_hull_meV_per_atom": 72, "magnetic_order": "antiferromagnetic"}, "notes_on_the_results": {"notes": ["Every transition is moved up by 0.95 eV, which makes the least direct gap 2.15 eV, as in HSE06. The band gap in HSE06 is 2.12 eV, and without phonons nothing is absorbed between the two.", "The transition across r²SCAN+rVV10's least direct gap is forbidden or nearly so: its Kane energy 2|p|²/m is under 0.01 eV. The first transition at that point whose mean Kane energy is 1 eV or more lies 1.92 eV higher.", "Direct absorption that is under 1 per μm, but can still matter in a thick piece, begins at the least direct gap of 2.15 eV.", "Some polarisation reaches 1 per μm at 2.24 eV, and at 2.73 eV all of them do, a spread of 0.50 eV. The first polarisation lies at 38° from c and the last at 21° from a, 75° apart. In between, the strongest absorption falls back to 1.3 per μm, at 2.50 eV.", "Up to 9 eV, the mean ε₂, smoothed, has a peak of 9.9 at 5.1 eV.", "The mean index rises by 0.1942 from 656 to 486 nm, for an Abbe number of 8.7, which doesn't count, since the crystal absorbs at or near those wavelengths.", "Sunlight (AM1.5G) offers 12.2 mA/cm² above the band gap of 2.12 eV, of which a film 500 nm thick on a mirror, with no reflection at its front, absorbs 7.6. With only the radiative loss of a perfect absorber with that gap, a film's efficiency would be 12.7%."]}, "run_times": {"this_property": ["HSE06 single point with band energies (62 atoms, 8 k-points, bands at 5 k-points, spin-polarised): 2.2 min on 32 vCPUs (AMD EPYC).", "r²SCAN+rVV10 single point with independent-particle optics, 2 runs (62 atoms, 48 k-points, spin-polarised): 3.7 min (1 k-point for the optics, 110 empty bands) and 2.1 h (222 empty bands) on 16 vCPUs (AMD EPYC).", "Together these used 37 vCPU-hours."]}}